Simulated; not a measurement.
{"material": "amorphous Be₀.₆Sr₀.₄O₁ on monolayer MoTe₂", "family": "amorphous insulators on monolayer channels", "design": {"channel": "MoTe2", "host": "Be", "guest": "Sr", "share": 0.4, "nitrogen": 0}, "what": "one periodic stack of amorphous Be₀.₆Sr₀.₄O₁ and monolayer MoTe₂, with two interfaces", "formula": "Be51Mo12Sr34H8O89Te24", "method": "A stack is periodic, with one perfect trigonal prismatic sheet of 12 formula units between the two faces of a film of the insulator. The film was melted and quenched alone by the learned potential PET-MAD, with every mass set to 25 u, and four hydrogens on each face, which extra anions balance (two H₂O in an oxide). Restraints kept it within 21 Å, the anions apart, and each hydrogen on an anion near its face. That potential, with D3's dispersion, laid the sheet on the film and set the stack's height. Then r²SCAN+rVV10 relaxed its atoms for up to about eight steps at Γ, and r²SCAN at one other k-point lined up the sheet and the film's middle by the potentials at their atoms. The insulator's edges are medians over 6 cells of the glass alone, which PET-MAD quenched and r²SCAN relaxed. They are from PBE0 with 1/ε∞ of exact exchange, in one snapshot of PET-MAD's zero-point and 300 K vibrations. The sheet is cut from the 2H crystal, as r²SCAN+rVV10 relaxes that. Its edges are the free sheet's in HSE06, each moved as spin–orbit coupling moves r²SCAN's. The code is our DFT code, but for the crystal, the spin–orbit shifts and the glass's ε∞, which are VASP's.", "check_against_measurements": {"summary": "This method failed its check, against 20 barriers for holes by photoemission on MoS₂ and WS₂ of one or more layers. A change of insulator was 1.31 eV off (root mean square), where 0.5 was allowed and predicting no change gives 1.28. The values were 1.0 eV off, and the worst, one each of TiO₂ and ZnO, 2.5 eV. Three changes of channel on silica were 0.95 eV off, against 0.57. Six conduction edges by internal photoemission were from 0.4 eV too low to 1.4 eV too high. These figures are from before hydrogen was tethered to the anions in the melt. The channel's gap, which the barrier for electrons subtracts, is unchecked, as are the density, the permittivity and the bonds.", "properties": {}}, "caveats": ["The barriers rest on the dipoles of the film's faces, which the potential and the assumed amount of hydrogen set, and the standard errors leave that out. The potential feels no long-range field, and nothing keeps a film unpolarised. So a stack's barriers are for the film's middle, between faces whose own can differ by 2 eV. An insulator that is grown on a sheet may meet it quite differently, and its screening of the sheet's gap isn't included.", "A stack has a gap if r²SCAN gives it over 0.3 eV at its one k-point. The others are averaged in, and the mean is unsound if they are the majority.", "By our own rule, a cell is partly crystallised if its cations' strongest Bragg peak is over half a perfect crystal's. Glassy ones have 0.15 to 0.4 of it, and some lie between.", "The hybrid's gaps of these glasses can miss those of real films by about 2 eV either way. Silica's is 9.9 eV against a measured 8.9 (Afanas'ev and Stesmans, 2000).", "The quick quench leaves defects in some films, such as molecules of water, or silicon with under four anions."], "this_stack": {"electron_barrier_ev": 2.872, "hole_barrier_ev": 1.954, "r2scan_gap_at_one_k_point_ev": 1.222}, "mean_of_all_stacks": {"electron_barrier_ev": 3.3, "hole_barrier_ev": 1.53, "percent_with_a_gap": 100.0}, "partly_crystallised": false, "strongest_bragg_peak_of_the_cations": 0.113, "closest_pair_across_without_hydrogen": {"atoms": "Te–O", "angstrom": 3.04}, "hydrogens_on_no_anion": 0, "oxygens_with_two_or_more_hydrogens": 0, "quench_ps": 15.6, "structure_from_learned_potential": {"lattice_angstrom": [[12.271, 0.0, 0.0], [-6.135, 10.627, 0.0], [0.0, 0.0, 26.023]], "sites_fractional": [["Mo", 0.1651, 0.6769, 0.0673], ["Te", 0.8336, 0.3413, 0.9969], ["Te", 0.832, 0.3434, 0.1354], ["Mo", 0.3321, 0.0115, 0.0671], ["Te", 0.0023, 0.678, 0.9965], ["Te", 0.9983, 0.676, 0.1354], ["Mo", 0.1661, 0.1757, 0.0676], ["Te", 0.8337, 0.8448, 0.9972], ["Te", 0.8321, 0.8423, 0.136], ["Mo", 0.3313, 0.5085, 0.0674], ["Te", 0.9994, 0.176, 0.9998], ["Te", 0.9985, 0.1758, 0.1369], ["Mo", 0.4995, 0.8437, 0.067], ["Te", 0.1649, 0.5101, 0.9996], ["Te", 0.1658, 0.5103, 0.1367], ["Mo", 0.4978, 0.3419, 0.0666], ["Te", 0.1657, 0.0098, 0.9977], ["Te", 0.1651, 0.0089, 0.1364], ["Mo", 0.6676, 0.6784, 0.0657], ["Te", 0.3314, 0.3422, 0.9984], ["Te", 0.3329, 0.3424, 0.1364], ["Mo", 0.8314, 0.0089, 0.0676], ["Te", 0.497, 0.6756, 0.9978], ["Te", 0.5012, 0.6767, 0.1346], ["Mo", 0.6651, 0.1768, 0.0667], ["Te", 0.3319, 0.8432, 0.9983], ["Te", 0.3335, 0.8444, 0.1353], ["Mo", 0.8365, 0.5103, 0.0652], ["Te", 0.4977, 0.1761, 0.9977], ["Te", 0.4994, 0.1779, 0.1364], ["Mo", 0.9994, 0.8431, 0.0666], ["Te", 0.6658, 0.5091, 0.9975], ["Te", 0.6697, 0.5104, 0.1323], ["Mo", 0.9991, 0.3433, 0.0678], ["Te", 0.6652, 0.0089, 0.9986], ["Te", 0.6654, 0.0107, 0.1359], ["Be", 0.0316, 0.3133, 0.6475], ["O", 0.613, 0.2624, 0.3524], ["Be", 0.1725, 0.02, 0.2984], ["O", 0.5239, 0.3415, 0.7535], ["O", 0.6068, 0.6171, 0.3528], ["O", 0.7413, 0.8111, 0.682], ["O", 0.3801, 0.0221, 0.7682], ["O", 0.7293, 0.2575, 0.4694], ["Be", 0.5792, 0.5723, 0.4085], ["Sr", 0.8485, 0.81, 0.2817], ["Be", 0.756, 0.6329, 0.3673], ["O", 0.8924, 0.4008, 0.7633], ["O", 0.2584, 0.6729, 0.5799], ["Be", 0.7697, 0.2437, 0.6375], ["O", 0.3093, 0.0753, 0.2729], ["Sr", 0.5207, 0.1822, 0.6946], ["Be", 0.1242, 0.6325, 0.4031], ["O", 0.8745, 0.6302, 0.5943], ["O", 0.2526, 0.6174, 0.7094], ["Sr", 0.581, 0.09, 0.2995], ["O", 0.9207, 0.2789, 0.4142], ["Be", 0.4612, 0.9467, 0.7557], ["Sr", 0.2669, 0.6235, 0.4931], ["O", 0.7977, 0.879, 0.4668], ["O", 0.6296, 0.7613, 0.2752], ["O", 0.3244, 0.2558, 0.4097], ["O", 0.0549, 0.3487, 0.7981], ["O", 0.5241, 0.0571, 0.8757], ["O", 0.3043, 0.1988, 0.5704], ["O", 0.0128, 0.038, 0.533], ["O", 0.0244, 0.0756, 0.837], ["O", 0.2129, 0.0028, 0.6912], ["Be", 0.4879, 0.6325, 0.6039], ["Be", 0.5944, 0.8577, 0.2554], ["Be", 0.4559, 0.422, 0.7473], ["Be", 0.2507, 0.9788, 0.7454], ["O", 0.4748, 0.7997, 0.5162], ["O", 0.486, 0.5657, 0.4484], ["Sr", 0.2425, 0.8329, 0.2636], ["Be", 0.0469, 0.3881, 0.4497], ["O", 0.8489, 0.7729, 0.3832], ["Be", 0.9508, 0.6117, 0.3165], ["Be", 0.6197, 0.3222, 0.5311], ["O", 0.4934, 0.3222, 0.6359], ["Sr", 0.9578, 0.2252, 0.8726], ["O", 0.7549, 0.7187, 0.8172], ["Sr", 0.9654, 0.6487, 0.7536], ["Be", 0.8097, 0.049, 0.2869], ["O", 0.4696, 0.9364, 0.694], ["O", 0.3664, 0.525, 0.5776], ["O", 0.1321, 0.604, 0.7961], ["Sr", 0.5455, 0.4019, 0.32], ["Sr", 0.6024, 0.0514, 0.5332], ["Sr", 0.4895, 0.198, 0.4298], ["O", 0.4446, 0.8019, 0.254], ["O", 0.8974, 0.2684, 0.6149], ["Sr", 0.3, 0.4842, 0.3871], ["Be", 0.6692, 0.5042, 0.4708], ["Be", 0.743, 0.1381, 0.7772], ["Be", 0.7819, 0.9943, 0.4736], ["O", 0.5213, 0.1983, 0.5557], ["Sr", 0.3054, 0.3515, 0.6422], ["Sr", 0.3028, 0.9985, 0.5447], ["O", 0.9621, 0.7877, 0.6776], ["O", 0.4036, 0.9862, 0.4645], ["Be", 0.1009, 0.8734, 0.8279], ["Sr", 0.9849, 0.5033, 0.5915], ["Sr", 0.8188, 0.5978, 0.8704], ["O", 0.8099, 0.8696, 0.5849], ["O", 0.8562, 0.1488, 0.7482], ["O", 0.6959, 0.3935, 0.8267], ["O", 0.0282, 0.6116, 0.2689], ["Be", 0.5967, 0.741, 0.3377], ["Be", 0.0203, 0.4602, 0.8028], ["Be", 0.6723, 0.6238, 0.7767], ["Be", 0.0698, 0.9175, 0.7143], ["Be", 0.8764, 0.845, 0.6925], ["O", 0.1473, 0.4518, 0.6259], ["Sr", 0.4878, 0.8618, 0.4181], ["O", 0.1467, 0.0887, 0.3435], ["O", 0.9725, 0.9723, 0.7163], ["O", 0.1131, 0.8817, 0.7669], ["O", 0.9164, 0.0268, 0.3888], ["O", 0.9444, 0.4772, 0.852], ["O", 0.0978, 0.838, 0.5906], ["Be", 0.0729, 0.6211, 0.8527], ["O", 0.131, 0.5162, 0.4184], ["Be", 0.8092, 0.3643, 0.8211], ["Sr", 0.6253, 0.7198, 0.5154], ["Be", 0.2649, 0.8922, 0.4505], ["Be", 0.2514, 0.6746, 0.7624], ["O", 0.1632, 0.9313, 0.4641], ["Be", 0.7158, 0.7716, 0.624], ["Be", 0.8704, 0.9766, 0.5451], ["Be", 0.2621, 0.2257, 0.3564], ["Sr", 0.1028, 0.1166, 0.4446], ["O", 0.6865, 0.8637, 0.3732], ["O", 0.2219, 0.7574, 0.4308], ["Sr", 0.1103, 0.1892, 0.752], ["Sr", 0.1057, 0.0398, 0.6174], ["Be", 0.4284, 0.7976, 0.3137], ["O", 0.4077, 0.901, 0.3357], ["Sr", 0.0142, 0.2452, 0.5458], ["Sr", 0.3135, 0.8657, 0.8556], ["Be", 0.0055, 0.0869, 0.3351], ["Be", 0.2634, 0.5566, 0.5991], ["Be", 0.83, 0.3603, 0.5048], ["Be", 0.9299, 0.2154, 0.3638], ["Sr", 0.2512, 0.7982, 0.6553], ["Be", 0.9516, 0.3001, 0.7536], ["O", 0.7604, 0.6109, 0.5057], ["O", 0.319, 0.3688, 0.7315], ["O", 0.6053, 0.0283, 0.7821], ["O", 0.5287, 0.5657, 0.7638], ["O", 0.0861, 0.8799, 0.2923], ["Be", 0.907, 0.4168, 0.7012], ["O", 0.7647, 0.2156, 0.8288], ["Sr", 0.4416, 0.1989, 0.8307], ["O", 0.181, 0.656, 0.895], ["O", 0.9217, 0.0269, 0.2859], ["O", 0.7992, 0.1218, 0.3373], ["O", 0.8068, 0.0535, 0.5275], ["Be", 0.8108, 0.8696, 0.4038], ["O", 0.1958, 0.9941, 0.856], ["O", 0.0653, 0.204, 0.6424], ["O", 0.7673, 0.4117, 0.5446], ["Sr", 0.8124, 0.4148, 0.3869], ["Be", 0.4213, 0.7913, 0.5752], ["O", 0.1533, 0.3476, 0.4714], ["O", 0.6137, 0.6352, 0.6079], ["O", 0.8124, 0.5822, 0.322], ["O", 0.6563, 0.1035, 0.634], ["Sr", 0.9583, 0.8158, 0.5133], ["Sr", 0.4918, 0.7318, 0.7144], ["O", 0.4424, 0.6995, 0.346], ["Be", 0.6453, 0.0748, 0.8432], ["O", 0.6896, 0.9983, 0.2543], ["Sr", 0.4183, 0.581, 0.259], ["Sr", 0.3637, 0.3732, 0.5008], ["Be", 0.791, 0.1923, 0.4402], ["O", 0.7248, 0.0093, 0.8678], ["Be", 0.4425, 0.2445, 0.5879], ["O", 0.3732, 0.7969, 0.7782], ["O", 0.0543, 0.2414, 0.3395], ["Be", 0.122, 0.5105, 0.6867], ["Sr", 0.0651, 0.8401, 0.382], ["O", 0.567, 0.3782, 0.4924], ["O", 0.0205, 0.6263, 0.3677], ["O", 0.7228, 0.0469, 0.4345], ["O", 0.4314, 0.9254, 0.5943], ["O", 0.5118, 0.4535, 0.237], ["Be", 0.1615, 0.1029, 0.8475], ["O", 0.2678, 0.2367, 0.8319], ["O", 0.0412, 0.7352, 0.8471], ["Sr", 0.2838, 0.4435, 0.8169], ["Be", 0.7949, 0.5531, 0.5492], ["O", 0.1928, 0.4607, 0.2892], ["Sr", 0.8287, 0.052, 0.6618], ["O", 0.172, 0.3991, 0.8986], ["Sr", 0.8288, 0.9328, 0.8023], ["Sr", 0.6894, 0.5062, 0.6588], ["Be", 0.5256, 0.9805, 0.641], ["O", 0.4877, 0.7511, 0.6203], ["Be", 0.6574, 0.4256, 0.7758], ["O", 0.0193, 0.5587, 0.6805], ["O", 0.9715, 0.4091, 0.5019], ["Be", 0.1686, 0.3298, 0.3077], ["O", 0.2971, 0.3368, 0.3185], ["O", 0.6783, 0.5207, 0.4124], ["O", 0.7734, 0.349, 0.6711], ["O", 0.7379, 0.5546, 0.7494], ["Be", 0.7731, 0.0121, 0.3791], ["Be", 0.9791, 0.7494, 0.6214], ["O", 0.0176, 0.3623, 0.7013], ["H", 0.9844, 0.5889, 0.2367], ["H", 0.1241, 0.477, 0.2863], ["H", 0.5895, 0.4959, 0.2181], ["H", 0.3324, 0.1456, 0.2504], ["H", 0.2184, 0.3707, 0.919], ["H", 0.6782, 0.9417, 0.8915], ["H", 0.1909, 0.5833, 0.9], ["H", 0.5483, 0.0819, 0.9107]]}, "structure_after_r2scan": {"lattice_angstrom": [[12.271, 0.0, 0.0], [-6.135, 10.627, 0.0], [0.0, 0.0, 26.023]], "sites_fractional": [["Mo", 0.2033, 0.7434, 0.0694], ["Te", 0.8724, 0.4096, 0.9989], ["Te", 0.8705, 0.4114, 0.1383], ["Mo", 0.3698, 0.0775, 0.0686], ["Te", 0.04, 0.7454, 0.9986], ["Te", 0.0369, 0.7446, 0.138], ["Mo", 0.2029, 0.2438, 0.0684], ["Te", 0.8714, 0.9131, 0.9988], ["Te", 0.8694, 0.9083, 0.1392], ["Mo", 0.3716, 0.5757, 0.069], ["Te", 0.0339, 0.2411, 0.0015], ["Te", 0.0369, 0.2423, 0.1394], ["Mo", 0.5364, 0.9108, 0.0697], ["Te", 0.2037, 0.5747, 0.0014], ["Te", 0.2049, 0.5766, 0.1386], ["Mo", 0.5349, 0.4087, 0.0687], ["Te", 0.2027, 0.0769, 0.999], ["Te", 0.2022, 0.0767, 0.1375], ["Mo", 0.7063, 0.7471, 0.0676], ["Te", 0.3696, 0.4101, 0.9987], ["Te", 0.3689, 0.4073, 0.1375], ["Mo", 0.8687, 0.0748, 0.0708], ["Te", 0.5366, 0.7449, 0.9995], ["Te", 0.5403, 0.7442, 0.1371], ["Mo", 0.7036, 0.2467, 0.0689], ["Te", 0.3691, 0.9088, 0.0004], ["Te", 0.3703, 0.912, 0.1381], ["Mo", 0.8751, 0.5777, 0.0679], ["Te", 0.5363, 0.2439, 0.9994], ["Te", 0.5359, 0.2444, 0.1384], ["Mo", 0.0353, 0.9098, 0.0685], ["Te", 0.7048, 0.577, 0.0004], ["Te", 0.7068, 0.5787, 0.1353], ["Mo", 0.0363, 0.4087, 0.0699], ["Te", 0.7038, 0.0783, 0.0015], ["Te", 0.7025, 0.0797, 0.1389], ["Be", 0.0308, 0.31, 0.6479], ["O", 0.6099, 0.238, 0.3534], ["Be", 0.1639, 0.991, 0.2983], ["O", 0.5212, 0.3439, 0.7505], ["O", 0.5983, 0.59, 0.3504], ["O", 0.7241, 0.8067, 0.6783], ["O", 0.3698, 0.0223, 0.764], ["O", 0.7244, 0.2364, 0.4698], ["Be", 0.5698, 0.546, 0.4064], ["Sr", 0.8438, 0.7826, 0.2798], ["Be", 0.7477, 0.6085, 0.3655], ["O", 0.8882, 0.4032, 0.7636], ["O", 0.2364, 0.6572, 0.5723], ["Be", 0.768, 0.2416, 0.6349], ["O", 0.2997, 0.0454, 0.2724], ["Sr", 0.5325, 0.1835, 0.6964], ["Be", 0.1216, 0.6108, 0.4013], ["O", 0.8706, 0.6194, 0.5944], ["O", 0.2438, 0.6056, 0.7172], ["Sr", 0.5813, 0.0673, 0.2998], ["O", 0.9118, 0.2556, 0.4113], ["Be", 0.452, 0.9451, 0.7552], ["Sr", 0.2613, 0.5862, 0.4922], ["O", 0.7938, 0.8614, 0.4651], ["O", 0.6254, 0.7382, 0.274], ["O", 0.319, 0.2325, 0.4068], ["O", 0.05, 0.3538, 0.8001], ["O", 0.5111, 0.0643, 0.8756], ["O", 0.2981, 0.1777, 0.5713], ["O", 0.0081, 0.0237, 0.5317], ["O", 0.0156, 0.0797, 0.8403], ["O", 0.1878, 0.0346, 0.7012], ["Be", 0.464, 0.6051, 0.5994], ["Be", 0.5886, 0.8322, 0.2524], ["Be", 0.4476, 0.4194, 0.7465], ["Be", 0.2381, 0.9873, 0.7458], ["O", 0.4701, 0.7732, 0.52], ["O", 0.4757, 0.541, 0.4454], ["Sr", 0.2355, 0.804, 0.264], ["Be", 0.0386, 0.3645, 0.4468], ["O", 0.84, 0.7493, 0.3808], ["Be", 0.9464, 0.5903, 0.315], ["Be", 0.6161, 0.3044, 0.532], ["O", 0.4938, 0.3133, 0.6333], ["Sr", 0.9518, 0.2303, 0.8737], ["O", 0.7327, 0.7163, 0.8206], ["Sr", 0.9599, 0.6458, 0.7516], ["Be", 0.8039, 0.0225, 0.2831], ["O", 0.4655, 0.9302, 0.6937], ["O", 0.3509, 0.4989, 0.5685], ["O", 0.1243, 0.6097, 0.8003], ["Sr", 0.5373, 0.3723, 0.3203], ["Sr", 0.5948, 0.0293, 0.5315], ["Sr", 0.4857, 0.1757, 0.431], ["O", 0.4377, 0.7744, 0.2516], ["O", 0.8978, 0.2668, 0.614], ["Sr", 0.2887, 0.4539, 0.3839], ["Be", 0.6659, 0.4836, 0.4704], ["Be", 0.7356, 0.1412, 0.7796], ["Be", 0.7749, 0.9755, 0.4707], ["O", 0.5152, 0.1783, 0.555], ["Sr", 0.2987, 0.3356, 0.6412], ["Sr", 0.2957, 0.9763, 0.5454], ["O", 0.9479, 0.7877, 0.6771], ["O", 0.3991, 0.9623, 0.4652], ["Be", 0.0873, 0.8712, 0.8261], ["Sr", 0.9949, 0.5022, 0.5886], ["Sr", 0.8035, 0.5981, 0.8695], ["O", 0.8027, 0.8531, 0.581], ["O", 0.8493, 0.1492, 0.7525], ["O", 0.6869, 0.3944, 0.8261], ["O", 0.0199, 0.5865, 0.2665], ["Be", 0.5902, 0.7159, 0.3362], ["Be", 0.0139, 0.4637, 0.805], ["Be", 0.66, 0.6236, 0.7781], ["Be", 0.051, 0.9204, 0.7192], ["Be", 0.8557, 0.8356, 0.6947], ["O", 0.154, 0.4529, 0.6312], ["Sr", 0.476, 0.8343, 0.4166], ["O", 0.1378, 0.0618, 0.3424], ["O", 0.9416, 0.9561, 0.7253], ["O", 0.1047, 0.873, 0.7653], ["O", 0.9082, 0.0036, 0.3862], ["O", 0.9343, 0.4785, 0.8535], ["O", 0.0968, 0.8268, 0.596], ["Be", 0.0583, 0.6251, 0.8545], ["O", 0.1246, 0.4918, 0.4155], ["Be", 0.8019, 0.367, 0.8223], ["Sr", 0.6203, 0.696, 0.5117], ["Be", 0.2596, 0.8663, 0.4513], ["Be", 0.2445, 0.6735, 0.7669], ["O", 0.1564, 0.9037, 0.4658], ["Be", 0.7073, 0.7641, 0.621], ["Be", 0.8648, 0.9623, 0.5424], ["Be", 0.2548, 0.1982, 0.3536], ["Sr", 0.0932, 0.0964, 0.4429], ["O", 0.6775, 0.8391, 0.3716], ["O", 0.2205, 0.7345, 0.4292], ["Sr", 0.1042, 0.1832, 0.751], ["Sr", 0.0964, 0.0273, 0.6169], ["Be", 0.4233, 0.7716, 0.3113], ["O", 0.4068, 0.8772, 0.3338], ["Sr", 0.0089, 0.2301, 0.5452], ["Sr", 0.3022, 0.8707, 0.8542], ["Be", 0.998, 0.0611, 0.333], ["Be", 0.2719, 0.5619, 0.602], ["Be", 0.8258, 0.3403, 0.5051], ["Be", 0.9231, 0.1913, 0.3611], ["Sr", 0.2472, 0.7728, 0.6557], ["Be", 0.9463, 0.3007, 0.7558], ["O", 0.7591, 0.5919, 0.5045], ["O", 0.3106, 0.3632, 0.7311], ["O", 0.595, 0.0369, 0.7823], ["O", 0.5166, 0.5613, 0.7645], ["O", 0.078, 0.8506, 0.2928], ["Be", 0.9048, 0.4132, 0.7006], ["O", 0.7566, 0.2191, 0.831], ["Sr", 0.4321, 0.2015, 0.8274], ["O", 0.1652, 0.6672, 0.8985], ["O", 0.9164, 0.0007, 0.2832], ["O", 0.793, 0.0959, 0.3334], ["O", 0.8032, 0.0405, 0.5236], ["Be", 0.8041, 0.8475, 0.4017], ["O", 0.1849, 0.9944, 0.8527], ["O", 0.0593, 0.1961, 0.6431], ["O", 0.765, 0.3946, 0.5449], ["Sr", 0.8103, 0.3961, 0.387], ["Be", 0.3989, 0.7667, 0.5728], ["O", 0.1433, 0.3212, 0.4683], ["O", 0.5982, 0.6312, 0.6055], ["O", 0.8067, 0.5579, 0.3211], ["O", 0.6534, 0.0983, 0.6331], ["Sr", 0.953, 0.7995, 0.516], ["Sr", 0.4803, 0.7197, 0.7157], ["O", 0.4343, 0.6715, 0.3434], ["Be", 0.6334, 0.0803, 0.8446], ["O", 0.6845, 0.9726, 0.2493], ["Sr", 0.4181, 0.5552, 0.2578], ["Sr", 0.3562, 0.3489, 0.4997], ["Be", 0.783, 0.1705, 0.4386], ["O", 0.7069, 0.0105, 0.8704], ["Be", 0.4382, 0.227, 0.5874], ["O", 0.3672, 0.7986, 0.7797], ["O", 0.0492, 0.2178, 0.3372], ["Be", 0.1207, 0.5013, 0.6885], ["Sr", 0.0568, 0.8159, 0.3833], ["O", 0.5629, 0.3599, 0.493], ["O", 0.0173, 0.6056, 0.366], ["O", 0.7131, 0.0248, 0.4312], ["O", 0.4289, 0.9039, 0.5948], ["O", 0.5296, 0.4405, 0.2361], ["Be", 0.1522, 0.1053, 0.849], ["O", 0.2599, 0.2409, 0.8357], ["O", 0.0215, 0.7349, 0.847], ["Sr", 0.2766, 0.446, 0.8154], ["Be", 0.793, 0.536, 0.5493], ["O", 0.1875, 0.431, 0.2823], ["Sr", 0.8249, 0.0536, 0.6669], ["O", 0.1749, 0.3957, 0.9036], ["Sr", 0.8163, 0.9337, 0.8079], ["Sr", 0.6822, 0.5001, 0.6582], ["Be", 0.5214, 0.9757, 0.6406], ["O", 0.411, 0.6817, 0.6255], ["Be", 0.6519, 0.4292, 0.7751], ["O", 0.0192, 0.5552, 0.6796], ["O", 0.9673, 0.3899, 0.4996], ["Be", 0.162, 0.3014, 0.3031], ["O", 0.2904, 0.3073, 0.314], ["O", 0.6709, 0.4977, 0.4116], ["O", 0.7699, 0.3432, 0.6712], ["O", 0.7326, 0.5611, 0.7505], ["Be", 0.764, 0.988, 0.3765], ["Be", 0.9722, 0.7394, 0.6242], ["O", 0.0094, 0.3538, 0.7022], ["H", 0.9706, 0.5539, 0.2357], ["H", 0.1201, 0.4497, 0.2806], ["H", 0.6167, 0.4965, 0.2278], ["H", 0.3241, 0.119, 0.2517], ["H", 0.21, 0.3404, 0.9066], ["H", 0.6565, 0.9417, 0.8931], ["H", 0.1838, 0.5998, 0.9013], ["H", 0.5336, 0.0911, 0.9107]]}, "definitions": "The barrier for holes is the channel's valence edge less the insulator's, and that for electrons is the insulator's conduction edge less the channel's. By our own rule, the glass's valence edge passes over one filled level for every 20 anions, which in oxides usually puts it 0.2 to 0.7 eV under the highest, and with nitrogen can put it further. Its conduction edge passes over up to as many empty levels that are spread over fewer than ten atoms.", "run_times": ["r²SCAN and HSE06 on the channel in our DFT code, 2 runs (3 to 12 atoms): 17 to 235 s each on 16 vCPUs (AMD EPYC, Intel Xeon).", "melt, quench and vibrations of the glass with PET-MAD, 6 runs (126 atoms): 2,627 to 2,854 s each on 4 vCPUs (AMD EPYC).", "r²SCAN relaxation of the glass in our DFT code, 6 runs (126 atoms): 88 to 241 s each on 16 vCPUs (AMD EPYC).", "levels of the glass in our DFT code, once with HSE06 and twice with dielectric-dependent PBE0, 6 runs (126 atoms): 231 to 379 s each on 16 vCPUs (AMD EPYC).", "melt and quench of the film with PET-MAD, 16 runs (182 atoms): 2,975 to 3,681 s each on 4 vCPUs (AMD EPYC).", "relaxation of the sheet on the film with PET-MAD and D3, 16 runs (218 atoms): 754 to 1,053 s each on 4 vCPUs (AMD EPYC).", "r²SCAN+rVV10 relaxation of the stack in our DFT code, 16 runs (218 atoms): 121 to 629 s each on 16 vCPUs (AMD EPYC, Intel Xeon)."]}